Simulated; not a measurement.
{"formula": "C30H38N4O6S2", "space_group": "P-1", "property": "orbital make-up of the electronic states", "method": {"name": "r²SCAN+rVV10, with Löwdin's projections of the states", "program": "our DFT code", "known_error": "In our tests on 61 crystals, our DFT code and VASP agreed within 0.05 eV on a centre and 1 point on a share nine times in ten, but another choice of orbitals often changes a share by 10 to 60% of itself, and typically moves a centre by 0.1 eV, or by 0.3 for an early metal's d and 0.7 for a metal's p."}, "notes": ["Our DFT code projects the states on free atoms' orbitals, made orthogonal by Löwdin's method, and our own script averages over energy, so counts and shares are approximate.", "A shell's centre is the mean energy of the middle 80% of its filled states, over all its element's atoms, and its marks are the means around their 10% and 90% points. Its count includes its share of the bonds, so a formally empty shell has one too.", "What a shell has below the lowest energy that is counted, as in the 2s bands of N, O and F, is left out, so its count can be short.", "Energies are from the valence-band top, and states are counted down to −12 eV. A shell may have gaps between its marks, so its centre is a mean and needn't be a level. Weight in a distant band can pull a mark far out, and the centre too.", "The shares of the highest filled and the lowest empty state are means over any states that are degenerate with them. Those within 0.3 eV can differ, since a flatter band nearby can outweigh that state.", "The rest of the states lies in shells that aren't named, such as most elements' outer s, or in no orbital, as between the atoms.", "The remaining notes are on the crystal's structure and ground state.", "In a crystal of molecules, the gap in r²SCAN+rVV10 was typically 35 to 45% narrower than by G₀W₀ in our tests."], "structure": {"cell": {"a": 5.577, "b": 9.51, "c": 14.239, "alpha": 101.58, "beta": 98.08, "gamma": 98.69}, "sites": [["C", "2i", 0.002, 0.3303, 0.212], ["C", "2i", 0.0217, 0.4491, 0.2897], ["C", "2i", 0.033, 0.5118, 0.9518], ["C", "2i", 0.0497, 0.8265, 0.4537], ["C", "2i", 0.0851, 0.8816, 0.2964], ["C", "2i", 0.1667, 0.8288, 0.5554], ["C", "2i", 0.1886, 0.8843, 0.3913], ["C", "2i", 0.1632, 0.1788, 0.7371], ["C", "2i", 0.1883, 0.2448, 0.2105], ["C", "2i", 0.2093, 0.7037, 0.8712], ["C", "2i", 0.1984, 0.2346, 0.5819], ["C", "2i", 0.2218, 0.4863, 0.3658], ["C", "2i", 0.3056, 0.2376, 0.6767], ["C", "2i", 0.3905, 0.2837, 0.2873], ["C", "2i", 0.407, 0.4031, 0.3634], ["H", "2i", 0.0032, 0.7311, 0.9855], ["H", "2i", 0.0139, 0.0695, 0.1015], ["H", "2i", 0.1622, 0.9318, 0.6051], ["H", "2i", 0.0715, 0.741, 0.5831], ["H", "2i", 0.1226, 0.4861, 0.7099], ["H", "2i", 0.1774, 0.4523, 0.9314], ["H", "2i", 0.1276, 0.5223, 0.1064], ["H", "2i", 0.1964, 0.9241, 0.2482], ["H", "2i", 0.233, 0.5797, 0.4251], ["H", "2i", 0.2827, 0.6978, 0.0186], ["H", "2i", 0.2965, 0.819, 0.8906], ["H", "2i", 0.3076, 0.0672, 0.1413], ["H", "2i", 0.3078, 0.2822, 0.5348], ["H", "2i", 0.36, 0.8187, 0.5586], ["H", "2i", 0.3827, 0.9299, 0.4171], ["H", "2i", 0.3499, 0.639, 0.8545], ["H", "2i", 0.4973, 0.2873, 0.7039], ["H", "2i", 0.4327, 0.5681, 0.5789], ["H", "2i", 0.4659, 0.7816, 0.7145], ["O", "2i", 0.1016, 0.1659, 0.9119], ["O", "2i", 0.4127, 0.0421, 0.8458], ["O", "2i", 0.4851, 0.3085, 0.8919], ["N", "2i", 0.1301, 0.6692, 0.9621], ["N", "2i", 0.1808, 0.1316, 0.1323], ["S", "2i", 0.3012, 0.1726, 0.8556]], "relaxed_in": "r²SCAN+rVV10", "starting_structure": "a measured one from the Crystallography Open Database"}, "values": {"filled_shells": {"C 2p": {"electrons_per_atom": 2.9, "centre_eV": -5.09, "lower_mark_eV": -9.4, "upper_mark_eV": -1.5}, "H 1s": {"electrons_per_atom": 0.6, "centre_eV": -6.05, "lower_mark_eV": -9.9, "upper_mark_eV": -3.5}, "O 2p": {"electrons_per_atom": 4.9, "centre_eV": -3.72, "lower_mark_eV": -7.4, "upper_mark_eV": -1.6}, "N 2p": {"electrons_per_atom": 3.7, "centre_eV": -6.45, "lower_mark_eV": -9.9, "upper_mark_eV": -1.3}, "S 3p": {"electrons_per_atom": 1.4, "centre_eV": -7.12, "lower_mark_eV": -9.8, "upper_mark_eV": -4.9}}, "shares_within_0.3_eV_of_the_valence_band_top_percent": {"C 2p": 59, "N 2p": 36, "O 2p": 1, "H 1s": 1, "the rest": 3}, "shares_within_0.3_eV_of_the_conduction_band_bottom_percent": {"C 2p": 86, "H 1s": 3, "O 2p": 2, "S 3p": 1, "N 2p": 1, "the rest": 8}, "shares_of_the_highest_filled_state_percent": {"C 2p": 58, "N 2p": 37, "O 2p": 1, "H 1s": 1, "the rest": 3}, "shares_of_the_lowest_empty_state_percent": {"C 2p": 83, "H 1s": 5, "O 2p": 3, "S 3p": 2, "the rest": 7}}, "ground_state": {"method": "r²SCAN+rVV10", "program": "our DFT code", "energy_above_hull_meV_per_atom": 154, "magnetic_order": "none"}, "run_times": {"this_property": ["Our DFT code, r²SCAN+rVV10 single point with density of states (80 atoms, 45 k-points, 240-point k-mesh for the density of states): 10 min on 16 vCPUs (Intel Xeon)."]}}